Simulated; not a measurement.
{"formula": "HoVO4", "space_group": "I4_1/amd", "property": "the elastic constants, and the bulk, shear and Young's moduli", "method": {"name": "small strains, starting from the crystal as relaxed in AM05", "program": "VASP 6.6.1", "run_in": "AM05", "as_run": ["VASP strained the relaxed crystal, in AM05."], "in_general": "The cell is strained slightly along each independent direction, its atoms are relaxed, and the elastic constants are read from the stresses, in the ground state's own method and magnetic order. The moduli are Hill's means for a dense polycrystal at 0 K. They say how a perfect crystal gives at first, and nothing of when it yields or breaks. Our DFT code, VASP or ABINIT gives the forces and stresses, and our own scripts fit the constants to them. Outside our DFT code they also relax the atoms, and they correct VASP's stress for its cutoff.", "caveats": ["Our PAW files hold the 4f electrons of Ho in the core, as those of a trivalent ion, so its 4f moments and levels are left out unless a method treats that shell by name."]}, "notes": ["VASP strained the relaxed crystal, in AM05."], "caution": "Some of these results are doubtful; see the notes after them.", "values": {"bulk_modulus_in_GPa": 138, "shear_modulus_in_GPa": 53, "Young's_modulus_in_GPa": 141}, "structure": {"origin_choice": 2, "cell": {"a": 7.095, "c": 6.215}, "sites": [["Ho", "4a", 0, 0.75, 0.125], ["V", "4b", 0, 0.25, 0.375], ["O", "16h", 0, 0.0653, 0.1994]], "relaxed_in": "AM05", "starting_structure": "a measured one from the Crystallography Open Database"}, "notes_on_the_results": {"notes": ["Elastic constants in GPa (atoms relaxed under strains of about 1%, x along a and y in the plane of a and b): C₁₁ = 249, C₁₂ = 49.8, C₁₃ = 86.7, C₃₃ = 319, C₄₄ = 46.8, C₆₆ = 20.0.", "A polycrystal, by Hill's mean: bulk modulus 138 GPa, shear modulus 53.2 GPa, Young's modulus 141 GPa, Poisson's ratio 0.33. The crystal is so anisotropic that the mean is only a rough guide, since Reuss's and Voigt's bounds put the shear modulus between 44.1 and 62.3 GPa."]}, "run_times": {"this_calculation": ["The learned potential PET-OMat, finite-difference Hessian to precondition DFT's relaxation, 4 runs (12 atoms): 13 to 15 s each on 4 vCPUs (AMD EPYC), summing to 54 s.", "VASP, AM05 relaxation in a fixed cell for the elastic constants, 4 runs (12 atoms, 5×5×5 k-mesh): from 2.3 min (3 steps) to 4.0 min (4 steps) on 16 vCPUs (AMD EPYC), summing to 13 min.", "Together these used 3.5 vCPU-hours."]}}